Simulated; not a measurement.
{"formula": "SrRuO3", "space_group": "I4/mcm", "property": "a calculation that gave no result", "of": {"calculation": "a search for hops in a learned potential", "settings": {"ion": "O", "by": "interstitial"}}, "method": {"name": "a search for hops in a learned potential, for the crystal as relaxed in r²SCAN", "program": "UPET 0.3.1, and the DFT code"}, "notes": ["The remaining notes are on the crystal's structure and ground state.", "A real form can lie above another if it is made at high pressure or temperature. DFT can also misrank two forms, as r²SCAN puts rutile above anatase, and hcp Co above bcc.", "Without a U, r²SCAN can turn an insulating oxide or halide with moments into a metal.", "r²SCAN can give a metal moments that are too large, or that the real one lacks, and can choose the wrong order."], "caution": "The crystal's structure or ground state is in some doubt; see the notes after the results.", "structure": {"cell": {"a": 5.519, "c": 7.965}, "sites": [["Sr", "4b", 0, 0.5, 0.25], ["Ru", "4c", 0, 0, 0], ["O", "4a", 0, 0, 0.25], ["O", "8h", 0.2059, 0.7059, 0]], "relaxed_in": "r²SCAN", "starting_structure": "a calculated one from the Materials Project"}, "ground_state": {"method": "r²SCAN", "program": "dft", "energy_above_hull_meV_per_atom": 6, "magnetic_order": "ferromagnetic"}, "notes_on_the_results": {"notes": ["No barrier is given for interstitial O, since the search in the learned potential failed to reach the saddle of a hop that may decide the barrier. So DFT had no sound path to calculate. The search ran in the learned potential PET-OMat, in a supercell of 80 atoms that repeats every 11.0 Å, with the crystal's lattice held. The interstitial and its saddles were then relaxed again in a cell of 320 atoms (15.6 Å), whose energies are given. In PET-OMat the perfect supercell is slightly unstable: relaxed from small random shifts, its atoms end up to 0.34 Å from their sites, and its energy falls by 3.8 meV per atom, or 0.30 eV in all. The hops are those of the distorted supercell, with one of each kind standing for the rest. The interstitial can rest in several forms. Form A is at (0.10, 0.10, 0.31), with 1 Ru at 1.91 Å and 1 O at 1.43 Å. Form B, which is 0.22 eV higher, is at (0.20, 0.18, 0.11), with 1 Ru at 1.91 Å and 1 O at 1.43 Å. Energies are counted from the interstitial's lowest form. The interstitial's lowest hops are one from form A to form A, in which 2 atoms move together, by 0.92 and 0.92 Å, with its saddle at 0.02 eV; another from form A to form A, in which 2 atoms move together, by 0.92 and 0.92 Å, at 0.10 eV; another from form A to form A, in which 2 atoms move together, by 0.92 and 0.92 Å, at 1.06 eV in the smaller cell; another from form A to form A, in which 2 atoms move together, by 0.92 and 0.92 Å, at 1.08 eV; one from form A to form B, in which 2 atoms move together, by 2.64 and 0.92 Å, at 1.12 eV. A saddle that is given only for the smaller cell couldn't be followed into the larger. Of 31 candidate hops, 7 were followed to a saddle. As the potential relaxes them, without DFT, the hops that it followed to a saddle cross the crystal in the ab plane at 1.13 eV, which is at best an upper limit. That figure doesn't count as a value. Halfway along, and roughly relaxed by the potential in the smaller cell, 2 hops whose saddles weren't reached lie at 0.01 eV and 0.36 eV. The search broke down there, so that is no result. One of their bands had its highest image at 14.39 eV when given up, which is no result either. Every barrier, place, length and energy here, but the perfect crystal's, comes from structures that the learned potential relaxed and DFT didn't. Fixed settings of the search for hops, unless a run says otherwise: BFGS relaxes the defect's forms to 0.015 eV/Å or for 150 steps, whichever comes first. A band starts with 5 to 9 images between its ends, and has springs of 1 eV/Å² and the improved tangent. FIRE moves it to 0.3 eV/Å or for 25 steps, and then, with its top image climbing and looser limits for the others, to 0.04 eV/Å or for 80 steps. A band that passes a resting place is split there. A top image that hasn't settled is then moved on its own, by BFGS. A hop is given up if its ends relax to other places, if over 0.12 eV/Å is left on its top image, or if an atom jumps over 2.2 Å between images. In a larger cell BFGS relaxes each form and saddle to 0.01 eV/Å or for 110 steps, with a saddle kept from moving along its band. Any band still running 120 minutes into the search is stopped, and so is any relaxation at 180 minutes. Within one search, any second potential only recalculates the energies, with no atom moved, and its figures aren't given here.", "The remaining notes are on the crystal's structure and ground state.", "The crystal lies 6 meV per atom above another structure of this formula, one from the Materials Project in space group Pnma.", "The Ru ions lie on a symmetry axis and, by a rough count from the net moment, may have their d level partly filled, and no run started from a Jahn–Teller distortion that alternates from ion to ion. So r²SCAN could have missed a gap that needs such a distortion, or an order of the orbitals or charges.", "The ground state leaves out spin–orbit coupling, which is strong on Ru, and can change or remove the moments, and with them the order and any gap."]}, "run_times": {"this_calculation": ["The learned potential PET-OMat, relaxations and nudged elastic bands for an interstitial's hops (81 atoms, at least 7 paths, minima and saddles relaxed again with 321 atoms): 56 min on 16 vCPUs (AMD EPYC)."]}}